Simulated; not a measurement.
{"formula": "C10H8O2", "space_group": "P-1", "property": "refractive index and optical absorption", "method": {"name": "r²SCAN+rVV10 by independent particles, moved to HSE06's gap, without excitons, local fields, phonons or spin–orbit coupling", "program": "dft", "known_error": "In our tests on three crystals of molecules or rare-gas atoms the refractive index was 6 to 9% too high, partly because their relaxed cells are denser than the measured ones."}, "notes": ["Local fields, which are strong in a molecule or a molecular ion, would lower the index most along its bonds, and can halve the birefringence, though they hardly changed a carbonate's.", "The onsets rest on HSE06's gap, which is too narrow in such crystals, and leave out excitons, which lower a real edge and so take back much of that error, or reverse it. In our two tests, that gap lay 0.3 and 0.4 eV above the measured edge of absorption.", "Coordinates of k are in the reciprocal axes of the conventional cell.", "The remaining notes are on the crystal's structure and ground state.", "In a crystal of molecules, the gap in r²SCAN+rVV10 was typically 35 to 45% narrower than by G₀W₀ in our tests."], "caution": "The crystal's structure or ground state is in some doubt; see the notes after the results.", "structure": {"cell": {"a": 4.1, "b": 10.025, "c": 9.87, "alpha": 67.47, "beta": 81.04, "gamma": 88.14}, "sites": [["C", "2i", 0.0066, 0.2831, 0.5078], ["C", "2i", 0.0733, 0.1826, 0.3177], ["C", "2i", 0.059, 0.8034, 0.9584], ["C", "2i", 0.1054, 0.7051, 0.7697], ["C", "2i", 0.1281, 0.178, 0.4548], ["C", "2i", 0.167, 0.605, 0.5795], ["C", "2i", 0.2255, 0.5964, 0.7185], ["C", "2i", 0.2302, 0.9424, 0.8763], ["C", "2i", 0.3741, 0.0578, 0.8136], ["C", "2i", 0.4151, 0.4775, 0.8051], ["H", "2i", 0.0501, 0.2782, 0.615], ["H", "2i", 0.1078, 0.7607, 0.0728], ["H", "2i", 0.2077, 0.1854, 0.0402], ["H", "2i", 0.1711, 0.0991, 0.2801], ["H", "2i", 0.2689, 0.0906, 0.5213], ["H", "2i", 0.2622, 0.521, 0.5421], ["H", "2i", 0.4973, 0.1613, 0.7608], ["H", "2i", 0.4623, 0.4773, 0.9121], ["O", "2i", 0.1749, 0.6935, 0.9035], ["O", "2i", 0.479, 0.6196, 0.2347]], "relaxed_in": "r²SCAN+rVV10", "starting_structure": "a measured one from the Crystallography Open Database"}, "values": {"refractive_index_at_long_wavelengths": 1.81, "electronic_permittivity": 3.28, "refractive_index_at_589_nm": 1.87, "refractive_index_at_589_nm_by_polarisation": {"at 31° from a": 1.64, "at 10° from c": 1.89, "at 32° from b": 2.06}, "birefringence_at_long_wavelengths": 0.35, "birefringence_at_589_nm": 0.42, "abbe_number": 17, "onset_of_direct_absorption_at_1_per_μm_eV": 3.84, "onset_above_band_gap_eV": 0.06, "onset_of_direct_absorption_at_10_per_μm_eV": 3.86, "direct_absorption_at_589_nm_per_μm": 0, "efficiency_of_an_ideal_solar_cell_0.5_μm_thick_by_direct_absorption_percent": 0.2}, "ground_state": {"method": "r²SCAN+rVV10", "program": "dft", "energy_above_hull_meV_per_atom": 345, "magnetic_order": "none"}, "notes_on_the_results": {"notes": ["Every transition is moved up by 0.84 eV, which makes the least direct gap 3.84 eV, as in HSE06. The band gap in HSE06 is 3.78 eV, and without phonons nothing is absorbed between the two.", "The transition across r²SCAN+rVV10's least direct gap, at a point near k = (0.04, 0.33, 0.37), is weak: its Kane energy 2|p|²/m is 0.16 eV, as a mean over polarisations. The first transition at that point whose mean Kane energy is 1 eV or more lies 1.12 eV higher. But absorption is strong just above that gap, so the transition across the least direct gap doesn't describe the edge.", "The polarisations' onsets lie close together: their spread, from where one reaches 1 per μm to where all do, is 0.04 eV.", "Up to 11 eV, the mean ε₂, smoothed by 0.1 eV, has 5 peaks, of which the lowest in energy and the most prominent are 3.6 at 4.1 eV, 2.6 at 4.8 eV, 3.8 at 6.6 eV and 4.0 at 7.7 eV.", "The remaining notes are on the crystal's structure and ground state.", "Its volume ends 10% smaller and its cell's a ends 8% shorter than in the measured structure from which it began. The calculation leaves out thermal and zero-point expansion."]}, "run_times": {"this_property": ["HSE06 single point with band energies (40 atoms, 30 k-points, bands at 10 k-points): 15 s on 16 vCPUs (AMD EPYC).", "r²SCAN+rVV10 single point with independent-particle optics (40 atoms, 60 k-points, 30-point k-mesh for the optics, 153 bands, k·p interpolation between the k-points): 22 s on 16 vCPUs (Intel Xeon).", "r²SCAN+rVV10 single point with independent-particle optics (40 atoms, 60 k-points, 1 k-point for the optics, 56 empty bands): 20 s on 16 vCPUs (Intel Xeon).", "Together these used 15 vCPU-minutes."]}}